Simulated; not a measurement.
{"formula": "Cs3Sc2NpS6", "space_group": "C2/m", "property": "altermagnetism and spin splitting", "method": {"name": "r²SCAN+rVV10", "program": "dft", "known_error": "Its classing of a given order agreed with a second analysis for all 137 antiferromagnets in our tests, so it is as sure as the calculated order and structure."}, "notes": ["These values belong to the calculated collinear order, which may well not be the real one, and another order would have others.", "The values leave out spin–orbit coupling.", "The remaining notes are on the crystal's structure and ground state.", "A partly filled 5f shell has several states in r²SCAN, and a calculation can end in one that is up to 0.1 eV per atom above the lowest, with another gap and another ranking of the magnetic orders.", "The moments on neptunium are the spins alone, without the orbital moment, which opposes the spin and is usually as large or larger. The real moments on neptunium, and their order, may be quite different, or they may vanish.", "r²SCAN puts the filled 5f levels of neptunium too high and the empty ones too low, so the real gap may be much wider than r²SCAN's.", "r²SCAN+rVV10 can choose the wrong magnetic order, or give one to a crystal that really has none."], "values": {"is_altermagnet": false, "largest_spin_moment_within_a_sphere_μB": 3.58}, "structure": {"cell": {"a": 6.869, "b": 11.893, "c": 8.286, "beta": 106.05}, "sites": [["Cs", "2a", 0, 0, 0], ["Cs", "4g", 0, 0.3356, 0], ["Sc", "4h", 0, 0.1668, 0.5], ["Np", "2d", 0, 0.5, 0.5], ["S", "4i", 0.2071, 0, 0.6767], ["S", "8j", 0.2352, 0.324, 0.6779]], "relaxed_in": "r²SCAN+rVV10", "starting_structure": "a calculated one from the Alexandria database"}, "ground_state": {"method": "r²SCAN+rVV10", "program": "dft", "energy_above_hull_meV_per_atom": 14, "magnetic_order": "antiferromagnetic"}, "notes_on_the_results": {"notes": ["In the calculated order, spins are opposed in 2/3 of the Np–Np pairs at 6.87 Å and in all at 8.29 Å. The real crystal's pattern can be another.", "It isn't an altermagnet, since a translation takes one spin's atoms to the other's, which makes the two spins' bands the same at every k-point. None of the orders that were searched is one."]}}